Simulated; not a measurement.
{"formula": "V2Rh3Si", "space_group": "Cmmm", "property": "orbital make-up of the electronic states", "method": {"name": "r²SCAN, with Löwdin's projections of the states", "program": "our DFT code", "known_error": "In our tests on 61 crystals, our DFT code and VASP agreed within 0.05 eV on a centre and 1 point on a share nine times in ten, but another choice of orbitals often changes a share by 10 to 60% of itself, and typically moves a centre by 0.1 eV, or by 0.3 for an early metal's d and 0.7 for a metal's p."}, "notes": ["Our DFT code projects the states on free atoms' orbitals, made orthogonal by Löwdin's method, and our own script averages over energy, so counts and shares are approximate.", "A shell's centre is the mean energy of the middle 80% of its filled states, over all its element's atoms, and its marks are the means around their 10% and 90% points. Its count includes its share of the bonds, so a formally empty shell has one too.", "Energies are from the Fermi level, and states are counted down to −12 eV, or −17 for V 3d and Si 3p. A shell may have gaps between its marks, so its centre is a mean and needn't be a level. Weight in a distant band can pull a mark far out, and the centre too.", "Densities of states are of both spins, and are converged to about 5%, except beside narrow peaks and in dips. Those at the Fermi level are averaged over about 0.1 eV, so beside a steep edge they take in its tail.", "The rest of the states lies in shells that aren't named, such as most elements' outer s, or in no orbital, as between the atoms. Most metals' empty p shells aren't projected on, so their neighbours' counts and shares take in part of that weight.", "The remaining notes are on the crystal's structure and ground state.", "r²SCAN can give a metal moments that are too large, or that the real one lacks, and can choose the wrong order."], "caution": "The crystal's structure or ground state is in some doubt; see the notes after the results.", "structure": {"cell": {"a": 3.924, "b": 11.885, "c": 6.868}, "sites": [["V", "2a", 0, 0, 0], ["V", "2d", 0, 0, 0.5], ["V", "4i", 0, 0.3284, 0], ["Rh", "4l", 0, 0.5, 0.2596], ["Rh", "8n", 0, 0.1697, 0.2786], ["Si", "4j", 0, 0.3408, 0.5]], "relaxed_in": "r²SCAN", "starting_structure": "a calculated one from the Alexandria database"}, "values": {"filled_shells": {"V 3d": {"electrons_per_atom": 3.8, "centre_eV": -2.05, "lower_mark_eV": -4.8, "upper_mark_eV": -0.3}, "Rh 4d": {"electrons_per_atom": 8.3, "centre_eV": -3.45, "lower_mark_eV": -5.6, "upper_mark_eV": -1.5}, "Si 3p": {"electrons_per_atom": 2.8, "centre_eV": -5.05, "lower_mark_eV": -7.4, "upper_mark_eV": -1.4}}, "states_at_the_fermi_level_per_eV_per_atom": 0.45, "mean_states_per_eV_per_atom_in_ranges_from_the_fermi_level": {"−1.5 to 0 eV": 0.78, "−0.3 to 0 eV": 0.67, "0 to 0.3 eV": 0.36, "0 to 1.5 eV": 0.96}, "shares_at_the_fermi_level_percent": {"V 3d": 60, "Rh 4d": 28, "Si 3p": 3, "the rest": 9}, "states_at_the_fermi_level_per_eV_per_atom_of_its_element": {"V 3d": 0.81, "Rh 4d": 0.25, "Si 3p": 0.089}}, "ground_state": {"method": "r²SCAN", "program": "our DFT code", "energy_above_hull_meV_per_atom": 54, "magnetic_order": "ferrimagnetic"}, "notes_on_the_results": {"notes": ["Within 1.5 eV of the Fermi level the density of states, per eV and atom and averaged over about 0.1 eV, is highest (1.30) at +1.10 eV. Within 1.5 eV of the Fermi level it is lowest (0.36) at +0.15 eV.", "The remaining notes are on the crystal's structure and ground state.", "In its magnetic order, a distortion shifts atoms by up to 0.02 Å, which is averaged out in the structure that is given."]}, "run_times": {"this_property": ["Our DFT code, r²SCAN single point with density of states (12 atoms, 500 k-points, 3,240-point k-mesh for the density of states, spin-polarised): 4.0 min on 16 vCPUs (AMD EPYC)."]}}